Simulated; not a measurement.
{"material": "amorphous SiO₂/largely crystalline HfO₂ with an oxide layer of 50% Gd and 50% Ta", "family": "dipole layers between amorphous silica and largely crystalline hafnia", "design": {"dopant": "Gd", "codopant": "Ta", "share": 50}, "added_cations_1e14_per_cm2": {"Gd": 3.63, "Ta": 3.63}, "method": "Learned potentials made this structure. NEP89 quenched the two films, and PET-MAD relaxed them, and then, with every mass set to 25 u, melted the middle of the stack at 5000 K, held it at 3200 K for 4.5 ps, cooled it to 1400 K in 9 ps and then to 100 K, and relaxed it. r²SCAN in VASP at 420 eV (PAW, Γ point, dipole correction) then relaxed it for up to 12 steps, towards 0.12 eV/Å. Atoms tagged 0 stayed where the potentials put them, and those tagged 2 moved as one body. A threshold shift is the vacuum step of a blank, which is the same stack with a layer of HfO₂, less this stack's. The learned potential is poor for open 4f shells, so it melted Y in place of Gd, and only the DFT relaxation tells the two apart. There Gd is trivalent, with its 4f electrons held in the core, so their levels are left out of the gap. Our DFT code has no PAW file of Eu, Gd or Yb with 4f in the core, so VASP calculated these cells. The undoped ones are our DFT code's.", "check_against_measurements": "This method missed its check: for six elements, differences between mean shifts were 0.32 V off, where 0.25 was allowed and predicting no change gives 0.44. That supports a large change's direction, and not its size. The other quantities are unchecked. Measured with Gd alone, in other stacks: about −0.35 V from a cap of unknown dose, though +0.11 V without the gate's silicon overlayer (Caraveo-Frescas et al., Applied Physics Letters, 2012).", "limits": "There is no silicon channel, gate metal or fixed charge, and the layer was put at the interface by hand. The potentials have no explicit long-range electrostatics. PET-MAD's energies favour large dipoles more than r²SCAN's do, so it probably exaggerates differences between layers. The slab's free faces can set its gap. The melt's height is fixed by an assumed volume for each oxide, which the added thickness mostly repeats.", "note": "This is one small glass. Its step scatters from glass to glass by 0.6 to 1.2 V, depending on the layer, so only the mean of many is a prediction. A state's shares are of its weight inside VASP's PAW spheres, and another division would give other shares.", "zero_of_the_shifts": "The blank only adds HfO₂ to HfO₂, which should shift nothing, yet its vacuum step lies 0.26 ± 0.05 V from that of the stack with no layer, for an unknown cause. So the zero of these shifts is unsure by about that much, and those from the blank were mostly more negative than the measured ones. This layer's mean shift is negative from the blank and positive from the stack with no layer, so the calculation doesn't show which way it moves a threshold.", "threshold_shift_of_all_cells_V": {"mean": -0.164, "standard_error": 0.07, "cells": 128, "mean_from_the_stack_with_no_layer": 0.1}, "r2SCAN": {"vacuum_step_hafnia_less_silica_eV": -0.153, "slab_gap_eV": 3.638, "highest_filled_state_shares": {"O": 0.95, "Si": 0.0, "Hf": 0.05, "Gd": 0.0, "Ta": 0.0}, "lowest_empty_state_shares": {"O": 0.18, "Si": 0.01, "Hf": 0.12, "Gd": 0.07, "Ta": 0.64}, "threshold_shift_V": -0.763, "largest_force_left_eV_per_angstrom": 0.119, "dopants": {"Gd": {"effective_coordination_number": 5.81, "oxygen_bond_angstrom": 2.301, "share_of_its_oxygens_on_Si": 0.29, "share_of_its_oxygens_on_Hf": 0.59}, "Ta": {"effective_coordination_number": 4.37, "oxygen_bond_angstrom": 1.898, "share_of_its_oxygens_on_Si": 0.21, "share_of_its_oxygens_on_Hf": 0.63}}, "Si_O_Si_bridges": 42, "oxygens_on_one_Si": 12, "O_O_bonds": 0}, "structure_from_the_learned_potentials": {"cell_angstrom": [10.5, 10.5, 30.0], "elements": "O O O O O O O O O O Si O O Si O Si O Si Si Si O O Si O Si Si O O O O O O O O O Si Si Si Si O O O O Si Si Si Si O O O O O O Si O Si Si Si O Si Si O O O Si O O O O O O O O O Hf O O Hf O O O O Hf Hf O Hf Hf O O O O O O O Hf Hf Hf O O O Hf O O O O Hf O O O O O Hf Hf O O O O Hf O O O Hf Hf O O Hf Hf O O O Hf O Hf O O Hf Hf O Hf O Hf O O O O O O Gd Ta O O O O O O Ta O O O Ta Gd Ta Gd Gd O O O O", "tags": "111111010110011001101100110001111110100000001100101011010100010101000000212212122222111121121111122112211112221212222211212122112222211111212211111111111111111111111111", "positions_angstrom": [[0.973, 4.284, 16.114], [3.71, 6.941, 13.341], [9.19, 9.976, 10.965], [1.024, 0.666, 10.516], [9.984, 5.323, 11.22], [0.204, 2.916, 11.708], [4.453, 9.65, 7.011], [5.094, 2.102, 12.345], [8.537, 1.467, 6.562], [8.167, 7.05, 10.772], [4.503, 5.901, 12.44], [7.376, 3.233, 5.249], [0.946, 4.693, 7.251], [3.699, 2.82, 12.778], [5.749, 0.12, 10.847], [6.876, 3.673, 9.173], [5.668, 2.308, 6.774], [5.833, 0.677, 12.38], [1.351, 2.282, 10.676], [7.638, 4.477, 6.29], [7.568, 4.64, 10.239], [6.979, 2.115, 9.645], [7.037, 1.801, 6.034], [3.736, 7.984, 9.07], [10.056, 1.499, 18.956], [10.3, 10.293, 9.824], [4.227, 7.091, 6.663], [0.634, 2.072, 6.842], [2.06, 8.692, 7.144], [9.642, 10.171, 13.537], [4.168, 4.385, 12.885], [4.244, 5.996, 10.823], [7.367, 3.133, 17.9], [8.774, 9.359, 15.89], [2.118, 3.439, 18.53], [10.15, 5.696, 7.275], [8.482, 10.048, 12.416], [1.544, 3.213, 7.58], [5.978, 0.838, 9.421], [6.539, 0.26, 5.657], [0.088, 8.867, 8.977], [5.784, 6.479, 8.64], [7.687, 3.846, 7.788], [4.573, 2.698, 7.9], [6.945, 7.512, 11.707], [4.854, 7.104, 9.814], [0.469, 8.68, 7.394], [9.09, 5.178, 6.149], [5.787, 8.059, 10.729], [5.279, 3.87, 8.815], [7.469, 0.805, 12.63], [10.352, 9.984, 6.619], [2.708, 2.565, 11.506], [10.03, 9.381, 14.906], [9.738, 0.863, 8.749], [9.996, 4.228, 12.39], [5.798, 6.813, 7.032], [8.809, 5.694, 10.196], [4.536, 1.378, 8.856], [9.944, 0.983, 7.149], [3.575, 8.362, 7.481], [7.547, 8.698, 12.652], [6.461, 5.6, 6.203], [2.509, 1.176, 16.845], [6.073, 9.755, 6.874], [3.063, 2.248, 14.178], [9.519, 5.755, 8.768], [6.605, 8.215, 6.722], [3.15, 3.108, 7.239], [6.627, 10.364, 8.29], [1.504, 2.949, 9.168], [10.481, 7.232, 6.877], [4.797, 1.334, 22.933], [7.348, 4.694, 15.764], [1.294, 8.055, 24.323], [1.292, 9.309, 22.74], [2.95, 2.688, 20.709], [6.543, 5.47, 23.223], [2.934, 10.256, 21.093], [1.297, 6.584, 22.935], [6.543, 4.096, 24.693], [8.291, 9.311, 22.74], [10.044, 5.472, 23.223], [4.796, 2.803, 24.325], [6.158, 2.389, 14.749], [1.067, 9.511, 20.516], [10.052, 7.019, 18.914], [8.625, 0.649, 19.02], [8.294, 6.586, 22.933], [9.198, 2.662, 15.217], [10.47, 7.866, 14.466], [1.297, 4.058, 22.743], [0.209, 4.939, 13.685], [4.384, 7.738, 19.957], [2.356, 5.038, 17.356], [1.528, 4.282, 20.523], [2.224, 9.631, 17.129], [3.046, 1.656, 24.751], [3.044, 4.097, 24.701], [8.583, 8.417, 18.45], [8.223, 9.371, 20.437], [10.039, 1.657, 24.75], [3.046, 6.907, 24.751], [4.863, 1.354, 19.925], [9.955, 0.004, 21.112], [5.768, 4.39, 17.356], [3.513, 10.081, 18.606], [6.544, 9.347, 24.698], [8.295, 1.339, 22.924], [4.794, 6.586, 22.931], [3.059, 5.271, 21.147], [10.042, 0.221, 23.224], [4.787, 9.686, 20.41], [6.543, 6.905, 24.75], [10.044, 6.907, 24.749], [4.8, 9.31, 22.738], [4.791, 4.059, 22.742], [3.044, 0.221, 23.223], [1.203, 5.763, 18.933], [6.868, 2.717, 20.429], [1.293, 1.334, 22.94], [4.914, 3.372, 20.824], [4.796, 8.055, 24.323], [6.604, 10.42, 21.168], [3.044, 9.348, 24.692], [8.294, 2.805, 24.319], [3.078, 1.638, 18.889], [6.388, 9.71, 18.884], [8.294, 4.063, 22.737], [6.549, 1.654, 24.748], [8.293, 8.056, 24.324], [10.043, 4.099, 24.694], [6.546, 0.218, 23.222], [9.905, 2.838, 19.901], [9.759, 6.243, 16.629], [6.573, 1.427, 18.71], [8.43, 4.121, 20.604], [6.504, 5.154, 21.103], [1.294, 2.807, 24.327], [1.078, 8.582, 18.561], [3.045, 5.469, 23.228], [10.039, 9.348, 24.695], [10.164, 5.114, 21.163], [7.04, 7.684, 20.55], [3.653, 9.418, 15.806], [6.603, 0.461, 16.754], [4.094, 4.852, 16.472], [4.585, 1.122, 15.637], [0.441, 6.185, 15.213], [5.184, 10.29, 13.572], [6.143, 6.413, 12.662], [4.861, 4.6, 19.237], [6.279, 8.141, 16.131], [8.449, 3.888, 12.824], [0.743, 10.176, 15.641], [7.319, 9.227, 17.126], [1.936, 6.755, 16.137], [6.284, 6.267, 18.066], [1.023, 0.74, 19.232], [5.792, 6.52, 19.83], [9.211, 4.072, 17.24], [7.669, 3.361, 14.499], [0.955, 2.033, 15.555], [4.894, 8.31, 14.466], [4.857, 2.346, 17.637], [8.755, 5.37, 19.029], [10.036, 8.034, 20.606], [10.245, 2.076, 17.452]]}, "structure_after_r2SCAN": {"cell_angstrom": [10.5, 10.5, 30.0], "elements": "O O O O O O O O O O Si O O Si O Si O Si Si Si O O Si O Si Si O O O O O O O O O Si Si Si Si O O O O Si Si Si Si O O O O O O Si O Si Si Si O Si Si O O O Si O O O O O O O O O Hf O O Hf O O O O Hf Hf O Hf Hf O O O O O O O Hf Hf Hf O O O Hf O O O O Hf O O O O O Hf Hf O O O O Hf O O O Hf Hf O O Hf Hf O O O Hf O Hf O O Hf Hf O Hf O Hf O O O O O O Gd Ta O O O O O O Ta O O O Ta Gd Ta Gd Gd O O O O", "tags": "111111010110011001101100110001111110100000001100101011010100010101000000212212122222111121121111122112211112221212222211212122112222211111212211111111111111111111111111", "positions_angstrom": [[1.364, 4.002, 15.984], [3.762, 6.8, 13.336], [9.262, 9.945, 10.952], [1.141, 0.585, 10.415], [10.104, 5.183, 11.15], [0.39, 2.779, 11.681], [4.453, 9.65, 7.011], [5.334, 2.057, 12.323], [8.537, 1.467, 6.562], [8.279, 6.985, 10.807], [4.547, 5.798, 12.396], [7.376, 3.233, 5.249], [0.946, 4.693, 7.251], [3.878, 2.688, 12.688], [5.867, 0.071, 10.829], [6.876, 3.673, 9.173], [5.668, 2.308, 6.774], [6.019, 0.605, 12.361], [1.501, 2.184, 10.627], [7.638, 4.477, 6.29], [7.592, 4.616, 10.243], [6.976, 2.115, 9.63], [7.037, 1.801, 6.034], [3.736, 7.984, 9.07], [10.474, 1.112, 18.771], [10.34, 10.284, 9.802], [4.227, 7.091, 6.663], [0.634, 2.072, 6.842], [2.06, 8.692, 7.144], [9.863, 9.918, 13.472], [4.249, 4.27, 12.783], [4.258, 5.979, 10.794], [7.775, 2.745, 17.705], [9.172, 8.972, 15.786], [2.549, 3.095, 18.401], [10.15, 5.696, 7.275], [8.632, 9.928, 12.432], [1.544, 3.213, 7.58], [5.978, 0.838, 9.421], [6.539, 0.26, 5.657], [0.088, 8.867, 8.977], [5.784, 6.479, 8.64], [7.687, 3.846, 7.788], [4.573, 2.698, 7.9], [7.018, 7.443, 11.677], [4.863, 7.105, 9.813], [0.469, 8.68, 7.394], [9.09, 5.178, 6.149], [5.856, 8.017, 10.713], [5.279, 3.87, 8.815], [7.654, 0.721, 12.664], [10.352, 9.984, 6.619], [2.91, 2.394, 11.393], [10.396, 9.08, 14.775], [9.738, 0.863, 8.749], [10.203, 4.103, 12.336], [5.798, 6.813, 7.032], [8.88, 5.618, 10.217], [4.536, 1.378, 8.856], [9.944, 0.983, 7.149], [3.575, 8.362, 7.481], [7.624, 8.619, 12.64], [6.461, 5.6, 6.203], [2.872, 0.897, 16.73], [6.073, 9.755, 6.874], [3.275, 2.049, 14.054], [9.519, 5.755, 8.768], [6.605, 8.215, 6.722], [3.15, 3.108, 7.239], [6.627, 10.364, 8.29], [1.504, 2.949, 9.168], [10.481, 7.232, 6.877], [5.288, 0.916, 22.754], [7.867, 4.451, 15.697], [1.786, 7.637, 24.144], [1.783, 8.891, 22.561], [3.41, 2.325, 20.546], [7.034, 5.052, 23.043], [3.394, 9.873, 20.924], [1.788, 6.165, 22.756], [7.034, 3.677, 24.514], [8.782, 8.893, 22.561], [10.535, 5.054, 23.044], [5.287, 2.385, 24.145], [6.37, 2.352, 14.832], [1.527, 9.124, 20.355], [10.479, 6.686, 18.737], [9.051, 0.25, 18.857], [8.785, 6.168, 22.754], [9.542, 2.319, 15.026], [10.896, 7.602, 14.303], [1.789, 3.639, 22.564], [0.522, 4.737, 13.579], [4.825, 7.385, 19.783], [2.776, 4.684, 17.226], [2.001, 3.929, 20.359], [2.562, 9.367, 17.03], [3.537, 1.238, 24.571], [3.535, 3.678, 24.522], [8.983, 8.056, 18.321], [8.685, 8.975, 20.292], [10.531, 1.239, 24.571], [3.537, 6.489, 24.572], [5.316, 0.962, 19.807], [10.433, -0.381, 20.943], [6.193, 4.007, 17.196], [3.912, 9.757, 18.451], [7.035, 8.929, 24.519], [8.786, 0.92, 22.745], [5.286, 6.167, 22.752], [3.561, 4.881, 20.965], [10.533, -0.197, 23.044], [5.247, 9.306, 20.255], [7.034, 6.486, 24.571], [10.535, 6.488, 24.57], [5.292, 8.892, 22.559], [5.283, 3.64, 22.563], [3.535, -0.197, 23.044], [1.624, 5.405, 18.789], [7.326, 2.352, 20.234], [1.784, 0.915, 22.761], [5.372, 2.984, 20.656], [5.287, 7.637, 24.143], [7.084, 10.034, 20.997], [3.536, 8.93, 24.513], [8.785, 2.387, 24.14], [3.526, 1.284, 18.765], [6.772, 9.365, 18.723], [8.786, 3.645, 22.558], [7.04, 1.236, 24.568], [8.785, 7.637, 24.145], [10.534, 3.68, 24.515], [7.038, -0.2, 23.043], [10.307, 2.466, 19.689], [10.227, 6.016, 16.542], [7.012, 1.059, 18.582], [8.888, 3.754, 20.457], [6.981, 4.766, 20.942], [1.785, 2.388, 24.148], [1.496, 8.22, 18.406], [3.536, 5.05, 23.048], [10.53, 8.93, 24.516], [10.642, 4.691, 21.002], [7.474, 7.314, 20.382], [3.982, 9.154, 15.724], [7.0, 0.106, 16.59], [4.497, 4.422, 16.334], [4.904, 0.869, 15.584], [0.899, 5.945, 15.116], [5.369, 10.188, 13.511], [6.192, 6.338, 12.599], [5.342, 4.212, 19.076], [6.627, 7.805, 15.964], [8.658, 3.781, 12.763], [1.12, 9.878, 15.474], [7.687, 8.861, 16.987], [2.417, 6.44, 16.054], [6.697, 5.898, 17.9], [1.441, 0.342, 19.029], [6.217, 6.132, 19.676], [9.665, 3.75, 17.132], [7.999, 3.102, 14.428], [1.307, 1.722, 15.35], [5.186, 8.105, 14.343], [5.26, 1.977, 17.58], [9.188, 5.033, 18.914], [10.492, 7.662, 20.442], [10.636, 1.697, 17.27]]}, "run_times": ["melt and quench of 2 cells with the learned potential PET-MAD, 64 runs (168 atoms): 2,312 to 5,656 s each on 4 vCPUs (AMD EPYC, Intel Xeon).", "r²SCAN relaxation in VASP, 128 runs (168 atoms): 1,260 to 5,704 s each on 16 vCPUs (AMD EPYC, Intel Xeon).", "HSE06 single point in VASP, 4 runs (168 atoms): 2,047 to 4,325 s each on 16 vCPUs (AMD EPYC)."]}